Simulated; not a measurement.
{"formula": "Fe2TiO4", "space_group": "P2_1", "property": "orbital make-up of the electronic states", "method": {"name": "r²SCAN+U (U = 2.5 eV on Fe and 1.4 eV on Ti), with Löwdin's projections of the states", "program": "our DFT code", "known_error": "In our tests on eleven compounds of Cr to Ni, VASP's U, which acts on other orbitals than our DFT code's, gave the d states 1 to 9 points more of the valence edge, in one made the lowest empty state another band's, and moved the d states' centre up by up to 0.4 eV and the anion's p down by up to 0.6 in the five where those were compared, while another choice of orbitals often changes a share by 10 to 60% of itself."}, "notes": ["Our DFT code projects the states on free atoms' orbitals, made orthogonal by Löwdin's method, and our own script averages over energy, so counts and shares are approximate.", "A shell's centre is the mean energy of the middle 80% of its filled states, over all its element's atoms, and its marks are the means around their 10% and 90% points. Its count includes its share of the bonds, so a formally empty shell has one too.", "What a shell has below the lowest energy that is counted, as in the 2s bands of N, O and F, is left out, so its count can be short.", "Energies are from the valence-band top, and states are counted down to −12 eV. A shell may have gaps between its marks, so its centre is a mean and needn't be a level. Weight in a distant band can pull a mark far out, and the centre too.", "The U lowers the filled states of the shell that it acts on and raises the empty ones, so these figures depend on its size.", "The shares of the highest filled and the lowest empty state are means over any states that are degenerate with them. Those within 0.3 eV can differ, since a flatter band nearby can outweigh that state.", "The rest of the states lies in shells that aren't named, such as most elements' outer s, or in no orbital, as between the atoms. Most metals' empty p shells aren't projected on, so their neighbours' counts and shares take in part of that weight.", "The remaining notes are on the crystal's structure and ground state.", "In our tests on oxides, the gap in r²SCAN with a U missed measured ones by 0.5 eV on average, and was about as often too wide as too narrow.", "r²SCAN+U can choose the wrong magnetic order, or give one to a crystal that really has none.", "With a U, an order of the d orbitals can distort a crystal far more than it really does."], "caution": "The crystal's structure or ground state is in some doubt; see the notes after the results.", "values": {"filled_shells": {"Fe 3d": {"electrons_per_atom": 6.2, "centre_eV": -3.34, "lower_mark_eV": -6.0, "upper_mark_eV": -0.3}, "Ti 3d": {"electrons_per_atom": 1.9, "centre_eV": -4.68, "lower_mark_eV": -6.4, "upper_mark_eV": -2.0}, "O 2p": {"electrons_per_atom": 5.1, "centre_eV": -4.09, "lower_mark_eV": -6.2, "upper_mark_eV": -1.7}}, "shares_within_0.3_eV_of_the_valence_band_top_percent": {"Fe 3d": 87, "O 2p": 9, "Ti 3d": 2, "the rest": 1}, "shares_within_0.3_eV_of_the_conduction_band_bottom_percent": {"Ti 3d": 81, "O 2p": 11, "Fe 3d": 5, "the rest": 4}, "shares_of_the_highest_filled_state_percent": {"Fe 3d": 85, "O 2p": 12, "Ti 3d": 2, "the rest": 1}, "shares_of_the_lowest_empty_state_percent": {"Ti 3d": 81, "O 2p": 10, "Fe 3d": 5, "the rest": 5}}, "structure": {"cell": {"a": 2.986, "b": 9.948, "c": 5.068, "beta": 95.42}, "sites": [["Fe", "2a", 0.0209, 0, 0.2829], ["Fe", "2a", 0.2085, 0.3571, 0.2221], ["Ti", "2a", 0.4225, 0.6977, 0.2362], ["O", "2a", 0.0413, 0.2822, 0.5549], ["O", "2a", 0.1122, 0.1555, 0.0003], ["O", "2a", 0.3782, 0.8856, 0.0462], ["O", "2a", 0.4139, 0.5412, 0.4429]], "relaxed_in": "r²SCAN+U (U = 2.5 eV on Fe and 1.4 eV on Ti)", "starting_structure": "a calculated one from the Materials Project"}, "ground_state": {"method": "r²SCAN+U", "program": "our DFT code", "energy_above_hull_meV_per_atom": 45, "magnetic_order": "antiferromagnetic"}, "notes_on_the_results": {"notes": ["The remaining notes are on the crystal's structure and ground state.", "The crystal's relaxation began in space group Cmc2_1 with 14 atoms in the primitive cell, and didn't keep that symmetry.", "Another structure of this formula, one built by analogy with a form of Mn₂TiO₄, in space group P4_3, lies 40 meV per atom below the crystal.", "Another structure of this formula, in space group C2/m, lies 34 meV per atom below the crystal.", "The lowest calculated mixture of competing phases rests on the fitted energy of Fe, with which that metal's compounds are usually off by 0.1 eV for each of its atoms, and seldom by over 0.3. Alloys and other metal-rich compounds of Fe are left out in r²SCAN+U, and one of them might lower the mixture.", "Against the structure on which the magnetic orders were first compared, the lowest one's relaxation strains the crystal by up to 11.0% and shifts atoms by up to 0.46 Å.", "The electrons with a U may settle in several states, and this is the lowest that a search found in this cell."]}, "run_times": {"this_property": ["Our DFT code, r²SCAN+U single point with density of states (28 atoms, 75 k-points, 726-point k-mesh for the density of states, spin-polarised): 26 min on 16 vCPUs (Intel Xeon)."]}}